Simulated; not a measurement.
{"formula": "La3Ir3O11", "space_group": "Pn-3", "property": "magnetic ordering temperature, exchange couplings and magnons", "method": {"name": "r²SCAN linear response, with a classical Monte Carlo", "program": "The DFT code and UppASD 6.0.2"}, "notes": ["These values belong to the calculated collinear order, which may well not be the real one, and another order would have others.", "The spins are turned slightly, with all the electrons free to relax, and the energy is mapped on E = −Σ J e·e over pairs of unit vectors, so a positive J favours parallel spins.", "The model leaves out anisotropy, which can hold a collinear order against a small gain.", "The Curie–Weiss temperature is much rougher than an ordering temperature, and can have the wrong sign where couplings compete.", "A coupling's neighbours are the number of such pairs that an atom of its first site has, on average.", "An element's sites are numbered as they come in the structure.", "The values leave out spin–orbit coupling.", "The remaining notes are on the crystal's structure and ground state.", "Without a U, r²SCAN can turn an insulating oxide or halide with moments into a metal.", "The magnetic orders were compared without spin–orbit coupling, which is strong on Ir, and can change which is lowest.", "r²SCAN can give a metal moments that are too large, or that the real one lacks, and can choose the wrong order."], "caution": "Some of these results are doubtful; see the notes after them.", "structure": {"origin_choice": 2, "cell": {"a": 9.501}, "sites": [["La", "4b", 0, 0, 0], ["La", "8e", 0.3863, 0.3863, 0.3863], ["Ir", "12g", 0.0926, 0.75, 0.25], ["O", "8e", 0.1444, 0.1444, 0.1444], ["O", "12f", 0.614, 0.25, 0.25], ["O", "24h", 0.042, 0.0852, 0.747]], "relaxed_in": "r²SCAN", "starting_structure": "a measured one from the Crystallography Open Database"}, "values": {"curie_temperature_K": null, "mean_field_temperature_K": null, "curie_weiss_temperature_K": -27, "model_keeps_the_order": false, "magnon_bandwidth_meV": null, "mean_spins_with_what_they_induce_μB": {"Ir": 0.79}, "chief_couplings": [{"pair": "Ir–Ir", "distance_Å": 2.99, "neighbours": 0.5, "spins": "parallel", "J_meV": -2.5}, {"pair": "Ir–Ir", "distance_Å": 2.99, "neighbours": 0.5, "spins": "parallel", "J_meV": 2.1}, {"pair": "Ir–Ir", "distance_Å": 3.58, "neighbours": 2, "spins": "opposed", "J_meV": -4.1}, {"pair": "Ir–Ir", "distance_Å": 3.58, "neighbours": 2, "spins": "opposed", "J_meV": 1.0}, {"pair": "Ir–Ir", "distance_Å": 5.95, "neighbours": 2, "spins": "parallel", "J_meV": -0.39}, {"pair": "Ir–Ir", "distance_Å": 5.95, "neighbours": 4, "spins": "parallel", "J_meV": 0.37}, {"pair": "Ir–Ir", "distance_Å": 5.95, "neighbours": 2, "spins": "parallel", "J_meV": -0.25}, {"pair": "Ir–Ir", "distance_Å": 6.42, "neighbours": 4, "spins": "opposed", "J_meV": -2.2}, {"pair": "Ir–Ir", "distance_Å": 6.51, "neighbours": 0.5, "spins": "parallel", "J_meV": -11.2}, {"pair": "Ir–Ir", "distance_Å": 6.51, "neighbours": 0.5, "spins": "parallel", "J_meV": -6.6}, {"pair": "Ir–Ir", "distance_Å": 9.5, "neighbours": 1, "spins": "parallel", "J_meV": 4.7}, {"pair": "Ir–Ir", "distance_Å": 9.5, "neighbours": 2, "spins": "parallel", "J_meV": 2.9}, {"pair": "Ir–Ir", "distance_Å": 9.5, "neighbours": 3, "spins": "parallel", "J_meV": 0.6}, {"pair": "Ir–Ir", "distance_Å": 9.96, "neighbours": 1, "spins": "parallel", "J_meV": -2.5}, {"pair": "Ir–Ir", "distance_Å": 9.96, "neighbours": 3, "spins": "parallel", "J_meV": -0.3}]}, "ground_state": {"method": "r²SCAN", "program": "dft", "energy_above_hull_meV_per_atom": 0, "magnetic_order": "ferrimagnetic", "kind_of_order_is_decided_in_this_method": false}, "notes_on_the_results": {"notes": ["An oxide or a halide without a gap is often a false metal, whose couplings can be far from the real crystal's.", "In this calculation it is a metal. The moment on O2 (0.16 μB) counts as induced, and not as a spin. Induced moments are by Hirshfeld's partitioning.", "All of one atom's couplings add up to: Ir +12.1 meV. In such a sum each counts as positive where it favours this order. The model fades them out between 12 and 24 Å, and each sum is of the faded ones, though the chief couplings are given whole. Couplings that aren't listed change these sums markedly. Pairs that the crystal's symmetry relates have different couplings in this order, which no Heisenberg model on a rigid lattice would give. The couplings are therefore averaged, and then add up to: Ir +12.1 meV. In the model, parallel spins lie 9.7 meV per spin above this order, with the structure held.", "Cooled in UppASD, the model ends in a spiral or canted state, 9.0 meV per spin below this order. That gain is 60.0% of the cooled state's energy. In that state the Ir–Ir pairs at 6.42 Å that are opposed in this order have a mean cosine of 0.00, and the Ir–Ir pairs at 6.51 Å that are parallel in this order have a mean cosine of −1.00. That is for the averaged couplings. With those that were calculated, a small turn lowers this order's energy markedly, so a canted state or another order may lie lower.", "In a classical Monte Carlo (UppASD) the cooled state orders at 84 K, against 117 K in mean field. Since that state isn't the collinear order that was calculated, neither of its temperatures is given as a value. Couplings from small turns may not hold so far from the calculated order, so they suggest only that turning some spins would lower it. Moments this small change their size as they turn, which the model leaves out, so the temperatures may be wrong by a factor of two or more. In a ferrimagnet the Curie–Weiss temperature describes only the susceptibility far above the transition, and says little about the transition itself.", "The response is on a k-mesh of 108 points, with a smearing of 0.1 eV.", "A metal's distant couplings converge slowly. In our test on 142 metals of up to 16 atoms, by the force theorem, a k-mesh 1.5 times as fine, with the couplings faded out by 36 Å, changed the mean-field temperature by a median 1%. It changed those stiffnesses and magnon speeds that we would give as values by a median 3%, and one in ten by over 14%, and it reversed the order's stability against small turns in 9 of the metals.", "The remaining notes are on the crystal's structure and ground state.", "The gap with spin–orbit coupling isn't given, since it didn't pass our checks.", "The magnetic order is undecided, since the lowest states are too close to rank with confidence."]}, "run_times": {"this_property": ["r²SCAN single point (68 atoms, 3×3×3 k-mesh, spin-polarised, light settings): 27 s on 16 vCPUs (AMD EPYC).", "r²SCAN single point with exchange couplings (68 atoms, 108 k-points, spin-polarised): 58 min on 60 vCPUs (Intel Xeon).", "UppASD, classical Heisenberg Monte Carlo temperature scan with the model's ground state (12 spins and 4,782 couplings per cell, supercells of some thousands of spins): 5.5 min on 2 vCPUs (Intel Xeon).", "Together these used 58 vCPU-hours."]}}